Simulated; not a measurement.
{"formula": "CdSiSb2", "space_group": "I-42d", "property": "point defect", "of": {"defect": "Cd on Sb's site"}, "method": {"name": "DD-RSH-CAM supercell at one k-point, with the atoms held where r²SCAN+rVV10 left them after a search in PBEsol, and corrected for its size", "program": "Our DFT code for the hybrid's energies, with VASP 6.6.1 for the search and the defect's orbitals, our DFT code for the band gap and the permittivities, and pydefect 0.10.1 for the correction", "known_error": "This sort of defect wasn't checked systematically, but donors' levels deeper than 0.1 eV were 0.4 eV from measured ones on average, and anion vacancies' 0.2 eV. Those checks against measurement, and any on this hybrid's levels in the notes, took its energies from VASP, and weren't repeated with our DFT code's, which are used here."}, "notes": ["Charges from +3 to −3 were calculated, in a supercell of 48 atoms whose images lie 11.6 Å apart. There, at one mean-value k-point, away from Γ, VASP relaxed 20 defect structures with PBEsol, and then, with r²SCAN+rVV10, the best at each charge that the defect held. A relaxation stops, often at its first step in the second functional, once it is predicted to gain under 4 meV more in the first or 8 meV in the second, and that gain is counted. One that runs out of steps may have up to 50 meV left. The size correction (after Kumagai and Oba) uses a static permittivity of 16.0.", "Only the nearest neighbours are listed, so longer bonds may be left out.", "The remaining notes are on the crystal's structure and ground state.", "Without spin–orbit coupling, a narrow gap in r²SCAN+rVV10 of a compound of Sb, Te, Hg or Tl can be too wide as well as too narrow.", "With spin–orbit coupling a gap in r²SCAN+rVV10 is usually too narrow, so it needn't be nearer the real one than the gap without."], "caution": "Some of these results are doubtful; see the notes after them.", "values": {"host_band_gap_eV": 0.95, "stable_charges": [1, 0, -1], "transition_levels": [{"charges": "+1/0", "above_valence_band_eV": 0.43, "below_conduction_band_eV": 0.52}, {"charges": "0/-1", "above_valence_band_eV": 0.47, "below_conduction_band_eV": 0.47}]}, "structure": {"cell": {"a": 6.318, "c": 11.984}, "sites": [["Cd", "4a", 0, 0, 0], ["Si", "4b", 0, 0, 0.5], ["Sb", "8d", 0.2788, 0.25, 0.125]], "relaxed_in": "r²SCAN+rVV10", "starting_structure": "a calculated one from the Alexandria database"}, "ground_state": {"method": "r²SCAN+rVV10", "program": "our DFT code", "energy_above_hull_meV_per_atom": 79, "magnetic_order": "none"}, "notes_on_the_results": {"notes": ["VASP then ran DD-RSH-CAM on five of the defect's structures and on the perfect cell, with the atoms held. Those are the states that were stable in r²SCAN or might become so, and the hybrid hasn't tested any other charge. The valence-band top is the perfect cell's highest level, moved by r²SCAN's step from its k-point to the true top, and the gap of 0.9 eV is DD-RSH-CAM's by our DFT code. These values leave out spin–orbit coupling, which narrows the ground state's gap by 0.14 eV. DD-RSH-CAM's share of exact exchange falls from 100% at short range to 7% at long range, which is the inverse of the crystal's electronic permittivity, and is half way between at 0.4 Å. Our DFT code then ran each of VASP's DD-RSH-CAM supercells again, with its own PAW files, starting from VASP's spins, and sought no other spin. The hybrid's energies and forces, the potentials for its size corrections and the perfect cell's levels are all our DFT code's. VASP's runs give only the shapes and heights of the defect's orbitals, which decide whether a state counts, and the atoms' shares of the spin.", "As the Fermi level rises through the gap, the defect's charge goes from +1 to 0, then −1. (+1/0) lies 0.43 eV above the valence-band top and 0.52 eV below the conduction-band bottom. (0/−1) lies 0.47 eV above the valence-band top and 0.47 eV below the conduction-band bottom.", "Counting from the valence-band top, the study from r²SCAN+rVV10's energies, in HSE06's gap of 0.9 eV, has (+1/0) at 0.35 eV; (0/−1) at 0.41 eV. That puts (+1/0) 0.59 eV and (0/−1) 0.53 eV below HSE06's conduction-band bottom.", "At a charge of −1, it has 2 Si at 2.49 Å and 2 Cd at 2.78 to 2.83 Å, where Sb had 2 Si at 2.59 Å and 2 Cd at 2.80 Å, and lies 0.4 Å off the site. At a charge of 0, with one unpaired electron and 46% of the atoms' spin on two Cd, one Sb and one Si, it has 2 Si at 2.54 Å and 2 Cd at 2.81 to 3.03 Å, where Sb had 2 Si at 2.59 Å and 2 Cd at 2.80 Å. At a charge of +1, it has 2 Si at 2.55 Å and 2 Cd at 3.08 to 3.15 Å, where Sb had 2 Si at 2.59 Å and 2 Cd at 2.80 Å, and lies 0.3 Å off the site.", "The charge 0 is stable by only 0.02 eV, which is within this method's error, so it may not be stable at all."]}, "run_times": {"this_property": ["Our DFT code, r²SCAN DFPT permittivity and Born charges with their ground state (8 atoms, 200 k-points, further k-points of its own for the field's response): 52 s on 16 vCPUs (AMD EPYC).", "Our DFT code, RPA@r²SCAN dielectric matrix at one q-point with its ground state (8 atoms, 4 k-points, 998 empty bands, 150 eV screening cutoff): 30 s on 16 vCPUs (AMD EPYC).", "Our DFT code, DD-RSH-CAM single point (8 atoms, 75 k-points): 88 s on 16 vCPUs (AMD EPYC).", "Our DFT code, DD-RSH-CAM's screened stand-in single point with band energies (8 atoms, 75 k-points, bands at 2 k-points): 81 s on 16 vCPUs (AMD EPYC).", "Our DFT code, r²SCAN single point, 2 runs (8 atoms): 6 s (36 k-points) and 9 s (200 k-points) on 4 vCPUs (AMD EPYC).", "Our DFT code, r²SCAN single point with band energies, 2 runs (8 atoms, 5×5×5 k-mesh): 9 s (bands at 3 k-points) and 19 s (bands at 61 k-points) on 4 vCPUs (AMD EPYC).", "Our DFT code, HSE06 single point with band energies (8 atoms, 75 k-points, bands at 2 k-points): 62 s on 16 vCPUs (AMD EPYC).", "Our DFT code, r²SCAN single point with band energies (8 atoms, 75 k-points, bands at 4 k-points): 15 s on 4 vCPUs (Intel Xeon).", "Our DFT code, r²SCAN DFPT Γ-point phonons, permittivity and Born charges with their ground state (8 atoms, 200 k-points, further k-points of its own for the field's response): 1.9 min on 16 vCPUs (Intel Xeon).", "pydefect, finite-size charge corrections, 32 runs: 2 to 3 s each on 4 vCPUs (AMD EPYC), summing to 84 s.", "Our DFT code, DD-RSH-CAM single point of a supercell, 6 runs (48 atoms, 1 k-point): from 68 s to 9.6 min (spin-polarised) on 4 vCPUs (Intel Xeon), summing to 33 min.", "Its runs, timed or not, include those on the perfect crystal, and the semilocal search for the defect's structures."]}}